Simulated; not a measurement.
{"formula": "NaLa2(CO3)3F", "space_group": "P-6m2", "property": "Seebeck coefficient against doping and temperature", "of": {"carriers": "holes"}, "method": {"name": "Boltzmann equation at a constant relaxation time, on r²SCAN's bands with spin–orbit coupling", "program": "The DFT code and BoltzTraP2 26.3.1", "known_error": "In our only tests with gaps over 1 eV in r²SCAN, on three oxides and TiCoSb, whose gaps reach 2.2 eV, it fell short of all 14 measured coefficients, typically by a third. Our checks add no k-points between the lines that a note describes, so a value can occasionally be off by several times what they show, above all where many bands cross near an edge, as in a supercell."}, "notes": ["Each mass is that of one parabolic band with as many holes and the same conductivity or Seebeck coefficient.", "While one sign of carrier conducts, the coefficient depends on how the relaxation time changes with energy, and not on its length. The second set of values has scattering in proportion to the density of states, which in doped crystals missed measurements by more, nearly always falling short, and sometimes had the wrong sign.", "The highest power factor is sought among the dopings of 10¹⁷ to 10²¹ per cm³ that give the coefficient the carriers' own sign, and leave the Fermi level within 0.5 eV of the gap.", "Doping only moves the Fermi level in the static crystal's bands, which is crude at 10²¹ per cm³. Phonon drag and polarons are left out, and whether the crystal can be so doped or so heated isn't calculated.", "The remaining notes are on the crystal's structure and ground state.", "The gap in r²SCAN is typically 20 to 30% too narrow, by our tests."], "caution": "Some of these results are doubtful; see the notes after them.", "structure": {"cell": {"a": 5.099, "c": 8.657}, "sites": [["Na", "1a", 0, 0, 0], ["La", "2h", "1/3", "2/3", 0.2749], ["C", "1b", 0, 0, 0.5], ["C", "2i", "2/3", "1/3", 0.1938], ["O", "3k", 0.1456, 0.8544, 0.5], ["O", "6n", 0.8119, 0.1881, 0.1964], ["F", "1c", "1/3", "2/3", 0]], "relaxed_in": "r²SCAN", "starting_structure": "a calculated one from the Open Quantum Materials Database"}, "values": {"net_doping_per_cm3": [1e+18, 1e+19, 1e+20, 1e+21], "seebeck_coefficient_microvolt_per_K": {"300 K": [612, 413, 216, 46], "600 K": [671, 473, 275, 86], "900 K": [705, 507, 308, 114]}, "seebeck_coefficient_with_scattering_by_density_of_states_microvolt_per_K": {"300 K": [606, 408, 210, 37], "600 K": [660, 462, 263, 70], "900 K": [689, 491, 292, 93]}, "seebeck_coefficient_by_axis_microvolt_per_K": {"a": {"300 K": [612, 413, 216, 46], "600 K": [671, 473, 275, 86], "900 K": [705, 507, 308, 114]}, "c": {"300 K": [null, null, null, null], "600 K": [null, null, null, null], "900 K": [null, null, null, null]}}, "conductivity_over_relaxation_time_1e18_per_ohm_m_s": {"300 K": [0.013, 0.13, 1.3, 12], "600 K": [0.012, 0.12, 1.2, 11], "900 K": [0.012, 0.12, 1.1, 10]}, "conductivity_over_relaxation_time_by_axis_1e18_per_ohm_m_s": {"a": {"300 K": [0.02, 0.2, 2.0, 17], "600 K": [0.019, 0.19, 1.9, 17], "900 K": [0.017, 0.17, 1.7, 15]}, "c": {"300 K": [null, null, null, null], "600 K": [null, null, null, null], "900 K": [null, null, null, null]}}, "fermi_level_below_the_valence_band_top_eV": {"300 K": [-0.13, -0.07, -0.01, 0.14], "600 K": [-0.3, -0.18, -0.06, 0.14], "900 K": [-0.49, -0.31, -0.12, 0.12]}, "conductivity_mass_in_electron_masses": {"300 K": [2.1, 2.1, 2.1, 2.4], "600 K": [2.3, 2.3, 2.3, 2.6], "900 K": [2.4, 2.4, 2.5, 2.8]}, "seebeck_mass_in_electron_masses": {"300 K": [2.5, 2.5, 2.4, 1.6], "600 K": [2.0, 2.0, 1.9, 1.5], "900 K": [1.7, 1.7, 1.7, 1.4]}, "highest_power_factor_over_relaxation_time_1e10_W_per_m_K2_s": {"300 K": 6.5, "600 K": 12, "900 K": 16}, "doping_at_that_power_factor_per_cm3": {"300 K": 2e+20, "600 K": 3e+20, "900 K": 5e+20}, "seebeck_coefficient_at_that_power_factor_microvolt_per_K": {"300 K": 170, "600 K": 174, "900 K": 177}, "gap_of_these_bands_eV": 4.27}, "ground_state": {"method": "r²SCAN", "program": "dft", "energy_above_hull_meV_per_atom": 0, "magnetic_order": "none"}, "notes_on_the_results": {"notes": ["The bands have a gap of 4.27 eV, against a gap of 4.27 eV without spin–orbit coupling. r²SCAN puts empty f bands too low and filled ones too high, so these results would be unreliable if the narrow f bands of La lay near a band edge, which this calculation doesn't tell.", "Within 0.3 eV of their top, the valence bands have maxima at A (one valley). Valleys with a barrier of under 15 meV between them count as one. Where two bands cross, the interpolation can make the crossing look like a valley.", "The sums count the calculated bands' states within 1.2 eV of the band edges, with BoltzTraP2's limit on the Fermi function's argument (fd._FD_XMAX) set to 60. For the second set, our script finds the mean squared velocity at each energy in bins of 0.005 meV, on up to eight randomly shifted k-meshes.", "BoltzTraP2 interpolated the bands from 121 k-points that symmetry leaves distinct, and misses further points near the edges by about 1 meV. The crystal's lattice planes lie up to 8.7 Å apart, so each k-point near a band edge was put on a line of 20 across the zone, at right angles to those planes. As a check, the sums were repeated with lines of half as many, and with a Fourier series that is smoother from one line to the next, each time with other random shifts. That changes the given tables of Seebeck coefficients and conductivities by 5% or less, with a coefficient's size taken as at least 86 μV/K and at most 500. Any that it changes by over 5%, or doesn't give, is null, as is an axis's coefficient wherever its conductivity is. So is any mass or power factor that rests on one, or itself changes by over 10%, or whose best doping isn't settled.", "The values without an axis are for grains of all orientations side by side. It can conduct under 5% as well along c as it does at best, so the coefficient there is of little use."]}, "run_times": {"this_property": ["r²SCAN+SOC single point with band energies, 2 runs (16 atoms, 75 k-points): 12 s (bands at 30 k-points) and 15 s (bands at 29 k-points) on 16 vCPUs (AMD EPYC).", "r²SCAN+SOC single point with band energies (16 atoms, 75 k-points, bands at 88 k-points): 1.9 min on 4 vCPUs (Intel Xeon).", "BoltzTraP2, band interpolation and Boltzmann transport, 3 runs (16 atoms, 36 bands): from 50 s (66 irreducible k-points) to 54 s (121 irreducible k-points) on 4 vCPUs (AMD EPYC), summing to 2.6 min.", "BoltzTraP2, band interpolation and search for valleys (16 atoms, 36 bands, 39 irreducible k-points): 3 s on 4 vCPUs (AMD EPYC).", "Together these used 25 vCPU-minutes."]}}